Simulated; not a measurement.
{"formula": "Rb4Mn3SnCl12", "space_group": "Im-3m", "property": "Mössbauer parameters", "of": {"nucleus": "119Sn"}, "method": {"name": "r²SCAN+rVV10", "program": "dft", "known_error": "In our tests its isomer shifts missed 27 measured ones by 0.12 mm/s on average, and its splittings were typically a quarter off, and too large for tin(II)."}, "notes": ["The hyperfine field rests on the calculated magnetic order, leaves out its orbital and dipolar parts, and isn't given as a value. At Sb in Pd₂MnSb it was 15% too large (Phys. Rev. C 13, OSTI 7362589).", "The isomer shift is against CaSnO₃ or SnO₂, from the density at the nucleus by a straight line that is fitted to the measured shifts of 27 sites. How well it ranks similar crystals hasn't been tested.", "The values leave out spin–orbit coupling.", "The remaining notes are on the crystal's structure and ground state.", "In our tests on five chlorides and bromides, the gap in r²SCAN with a U was up to 1.5 eV too narrow.", "With spin–orbit coupling a gap in r²SCAN+U+rVV10 is usually too narrow, so it needn't be nearer the real one than the gap without.", "r²SCAN+U+rVV10 can choose the wrong magnetic order, or give one to a crystal that really has none."], "caution": "The crystal's structure or ground state is in some doubt; see the notes after the results.", "structure": {"cell": {"a": 10.307}, "sites": [["Rb", "8c", 0.25, 0.25, 0.25], ["Mn", "6b", 0, 0.5, 0.5], ["Sn", "2a", 0, 0, 0], ["Cl", "12d", 0.25, 0, 0.5], ["Cl", "12e", 0.2634, 0, 0]], "relaxed_in": "r²SCAN+U+rVV10 (U = 1.7 eV on Mn)", "starting_structure": "a calculated one from the Alexandria database"}, "values": {"sites": {"Sn": {"isomer_shift_mm_per_s": 4.35, "quadrupole_splitting_mm_per_s": 0, "contact_hyperfine_field_T": null}}}, "ground_state": {"method": "r²SCAN+U+rVV10", "program": "dft", "energy_above_hull_meV_per_atom": 28, "magnetic_order": "antiferromagnetic"}, "notes_on_the_results": {"notes": ["The parameters are for atoms at rest. Velocities are for the γ ray of 23.87 keV. They are calculated without the U, on the structure and in the magnetic order that r²SCAN+U+rVV10 gave.", "At Sn the calculation gives a contact hyperfine field of size 6.7 T.", "By Löwdin's projections, Sn's valence shell holds 1.91 s and 1.40 p electrons. These counts move charge from anions to cations, so they compare only between sites with like neighbours, and to about 0.03 electron. In a few test crystals an s electron was worth about +3.6 mm/s of shift, and a p electron −0.4.", "The remaining notes are on the crystal's structure and ground state.", "The ground state's band edges weren't searched for again with spin–orbit coupling, so its gap with that may be too wide."]}, "run_times": {"this_property": ["r²SCAN+rVV10 single point, 2 runs (40 atoms, spin-polarised): 9 s (54 k-points) and 14 s (3×3×3 k-mesh) on 16 vCPUs.", "r²SCAN+rVV10 single point with electric field gradients (40 atoms, 54 k-points, spin-polarised): 27 s on 16 vCPUs (AMD EPYC).", "r²SCAN+rVV10 single point (40 atoms, 54 k-points, spin-polarised): 35 s on 16 vCPUs (AMD EPYC).", "Together these used 23 vCPU-minutes."]}}